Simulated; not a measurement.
{"formula": "Li2TiCl6", "space_group": "R-3", "property": "orbital make-up of the electronic states", "method": {"name": "r²SCAN+rVV10, with Löwdin's projections of the states", "program": "our DFT code", "known_error": "In our tests on 61 crystals, our DFT code and VASP agreed within 0.05 eV on a centre and 1 point on a share nine times in ten, but another choice of orbitals often changes a share by 10 to 60% of itself, and typically moves a centre by 0.1 eV, or by 0.3 for an early metal's d and 0.7 for a metal's p."}, "notes": ["Our DFT code projects the states on free atoms' orbitals, made orthogonal by Löwdin's method, and our own script averages over energy, so counts and shares are approximate.", "A shell's centre is the mean energy of the middle 80% of its filled states, over all its element's atoms, and its marks are the means around their 10% and 90% points. Its count includes its share of the bonds, so a formally empty shell has one too.", "Energies are from the valence-band top, and states are counted down to −17 eV. A shell may have gaps between its marks, so its centre is a mean and needn't be a level. Weight in a distant band can pull a mark far out, and the centre too.", "The shares of the highest filled and the lowest empty state are means over any states that are degenerate with them. Those within 0.3 eV can differ, since a flatter band nearby can outweigh that state.", "The rest of the states lies in shells that aren't named, such as most elements' outer s, or in no orbital, as between the atoms. Most metals' empty p shells aren't projected on, so their neighbours' counts and shares take in part of that weight.", "The remaining notes are on the crystal's structure and ground state.", "The gap of a halide in r²SCAN+rVV10 is typically 25 to 35% too narrow, by our tests."], "structure": {"cell": {"a": 6.157, "c": 17.191}, "sites": [["Li", "6c", 0, 0, 0.3324], ["Ti", "3a", 0, 0, 0], ["Cl", "18f", 0.0023, 0.3131, 0.0788]], "relaxed_in": "r²SCAN+rVV10", "starting_structure": "a calculated one, made by putting other elements into a structure from the Materials Project or the Crystallography Open Database and relaxing it with the learned potential PET-OMat"}, "values": {"filled_shells": {"Ti 3d": {"electrons_per_atom": 2.4, "centre_eV": null, "lower_mark_eV": null, "upper_mark_eV": -1.6}, "Cl 3p": {"electrons_per_atom": 5.5, "centre_eV": -1.61, "lower_mark_eV": -3.1, "upper_mark_eV": -0.3}}, "shares_within_0.3_eV_of_the_valence_band_top_percent": {"Cl 3p": 99, "Ti 3d": 1, "the rest": 1}, "shares_within_0.3_eV_of_the_conduction_band_bottom_percent": {"Ti 3d": 82, "Cl 3p": 16, "the rest": 2}, "shares_of_the_highest_filled_state_percent": {"Cl 3p": 100}, "shares_of_the_lowest_empty_state_percent": {"Ti 3d": 85, "Cl 3p": 11, "the rest": 4}}, "ground_state": {"method": "r²SCAN+rVV10", "program": "our DFT code", "energy_above_hull_meV_per_atom": 0, "magnetic_order": "none"}, "notes_on_the_results": {"notes": ["Part of Ti 3d lies far down, among the s bands, which pull its lower mark down to −8.0 eV, and can pull its centre too, which comes out at −2.59 eV, so neither is given as a value."]}, "run_times": {"this_property": ["Our DFT code, r²SCAN+rVV10 single point with density of states (9 atoms, 5×5×5 k-mesh, 11×11×11 k-mesh for the density of states): 21 s on 16 vCPUs (Intel Xeon)."]}}